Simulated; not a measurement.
{"formula": "Li4UO5", "space_group": "I4/m", "property": "band gap", "method": {"name": "HSE06, without phonons or spin–orbit coupling, but for the values that name the coupling", "program": "dft", "known_error": "In our three tests on gaps that end in an empty f level, HSE06 without spin–orbit coupling lay 0 to 1.1 eV above the measured optical gap."}, "notes": ["The change that spin–orbit coupling makes to the gap is from HSE06 made self-consistent with it.", "Coordinates of k are in the reciprocal axes of the conventional cell."], "caution": "The crystal's structure or ground state is in some doubt; see the notes after the results.", "structure": {"cell": {"a": 6.689, "c": 4.44}, "sites": [["Li", "8h", 0.1854, 0.4191, 0], ["U", "2a", 0, 0, 0], ["O", "2b", 0, 0, 0.5], ["O", "8h", 0.0868, 0.7112, 0]], "relaxed_in": "r²SCAN", "starting_structure": "a calculated one from the Materials Project"}, "values": {"band_gap_eV": 4.04, "gap_type": "indirect", "valence_top_at": "zone-boundary point k = (0.5, 0.5, 0)", "conduction_bottom_at": "zone-boundary point k = (0.5, 0, 0.5)", "least_direct_gap_eV": 4.1, "least_direct_gap_at": "zone-boundary point k = (1, 0, 0)", "band_gap_with_spin_orbit_eV": 3.62, "least_direct_gap_with_spin_orbit_eV": 3.74}, "ground_state": {"method": "r²SCAN", "program": "dft", "energy_above_hull_meV_per_atom": 0, "band_gap_eV": 2.36, "band_gap_with_spin_orbit_eV": 1.94, "magnetic_order": "none"}, "notes_on_the_results": {"notes": ["The remaining notes are on the crystal's structure and ground state.", "Learned potentials relaxed some other structures of this formula and put them higher, and DFT didn't calculate them, so one may still be lower."]}, "run_times": {"this_property": ["HSE06 single point with band energies, 2 runs (10 atoms): 19 s (45 k-points, bands at 3 k-points) and 40 s (5×5×5 k-mesh, bands at 6 k-points) on 16 vCPUs (AMD EPYC).", "HSE06+SOC single point with band energies (10 atoms, 45 k-points, bands at 3 k-points): 53 s on 16 vCPUs (AMD EPYC).", "Together these used 30 vCPU-minutes."]}}